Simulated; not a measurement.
{"formula": "YNi2Ga2", "space_group": "I4/mmm", "property": "relaxed structure and formation energy", "method": {"name": "r²SCAN", "program": "dft", "known_error": "On alloys and other crystals with few anions or none in our tests, it missed measured formation enthalpies by 0.05 eV per atom and volumes by 1.5% on average. Its competing phases and elements may have used any of our builds. Put on one zero, their energies agreed within 0.13 meV per atom in nine of ten, but about one magnetic run in fifty ended in another state."}, "notes": ["A learned potential took the relaxation's first steps, and DFT finished it. No distortion of lower symmetry was looked for, except any that an order of spins or orbitals brings, so the crystal may be unstable against one.", "The hull is built from a list of measured and predicted phases of these elements, in the same method. Most of those were relaxed by a learned potential and then loosely by DFT, which in a few left the potential's cell as it was.", "In our tests the cohesive energies of 22 transition metals missed by 0.4 eV per atom on average, and a compound carries its elements' errors in proportion.", "The states at the Fermi level are averaged over about 0.1 eV.", "The formation energy is relative to hcp Y (ferromagnetic in r²SCAN, unlike the real metal; the moments lower that metal by about 40 meV per Y atom), ferromagnetic fcc Ni and α-Ga."], "values": {"formation_energy_eV_per_atom": -0.557, "energy_above_hull_meV_per_atom": 66, "cohesive_energy_eV_per_atom": 4.38, "band_gap_eV": 0.0, "states_at_fermi_level_per_eV_per_atom": 0.61, "unenhanced_sommerfeld_coefficient_mJ_per_K2_per_mol_of_atoms": 1.44, "density_g_per_cm3": 7.17, "volume_Å3_per_atom": 16.02, "magnetic_order": "none", "dimensions_of_bonding": 3, "is_polar": false, "nearest_neighbours_Å": {"Ni–Ni": 2.3, "Ni–Ga": 2.4, "Y–Ni": 3.07}, "neighbours": {"Y": "8 Ni at 3.07 Å and 8 Ga at 3.18 Å", "Ni": "1 Ni at 2.30 Å, 4 Ga at 2.40 Å and 4 Y at 3.07 Å", "Ga": "4 Ni at 2.40 Å, 4 Ga at 2.85 Å and 4 Y at 3.18 Å [distorted cuboctahedron]"}, "lowest_mixture_of_other_formulas": [{"formula": "YNi3Ga2", "space_group": "P-62m", "share_of_atoms": 0.6, "formation_energy_eV_per_atom": -0.566, "structure_is_by_analogy": true}, {"formula": "YNiGa2", "space_group": "Cmmm", "share_of_atoms": 0.4, "formation_energy_eV_per_atom": -0.708, "structure_is_by_analogy": true}], "energy_above_that_mixture_meV_per_atom": 66}, "structure": {"cell": {"a": 4.032, "c": 9.854}, "sites": [["Y", "2a", 0, 0, 0], ["Ni", "4e", 0, 0, 0.3831], ["Ga", "4d", 0, 0.5, 0.25]], "relaxed_in": "r²SCAN", "before_relaxation": {"source": "a calculated one from the Alexandria database", "space_group": "I4/mmm", "cell": {"a": 4.062, "c": 9.993}, "sites": [["Y", "2a", 0, 0, 0], ["Ni", "4e", 0, 0, 0.3837], ["Ga", "4d", 0, 0.5, 0.25]]}}, "notes_on_the_results": {"notes": ["Another structure of this formula, one from OQMD in space group P4/nmm, lies 44 meV per atom below the crystal. That structure has a formation energy of −0.601 eV per atom and 16.0 Å³ per atom, and is listed with 10 atoms in its primitive cell. On its own mesh of k-points, that structure's gap is zero in r²SCAN.", "The YNi₃Ga₂ in the mixture lies 14 meV per atom below a measured form, which is in space group P6/mmm (COD 1523637).", "The YNiGa₂ in the mixture lies 14 meV per atom below a measured form, which is in space group Cmcm (COD 1523101).", "No lower state came from starting with parallel or opposed spins."]}, "run_times": {"relaxation_and_ground_state": ["The learned potential PET-OMat, first guess at the structure, which DFT may not use (5 atoms): 7 s on 4 vCPUs (AMD EPYC).", "r²SCAN single point, 11 runs: from 6 s (5 atoms, 576 k-points, light settings) to 27 s (10 atoms, 288 k-points, spin-polarised, light settings) on 4 vCPUs (AMD EPYC), summing to 2.5 min.", "r²SCAN relaxation (5 atoms, 512 k-points, 5 steps): 11 s on 4 vCPUs (AMD EPYC).", "r²SCAN single point with band energies (5 atoms, 576 k-points, bands at 284 k-points): 13 s on 4 vCPUs (AMD EPYC).", "Together these used 12 vCPU-minutes."]}}